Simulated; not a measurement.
{"property": "adsorption energy", "adsorbate": "HMDSO", "adsorbate_name": "hexamethyldisiloxane", "adsorbate_formula": "C6H18OSi2", "surface": "α-cristobalite SiO₂(101) with 4.9 single silanols per nm²", "series": ["Adsorption of HMDSO on the metals, nitrides and oxides that meet in selective deposition, changing the surface"], "definition": "The energy of the slab with one adsorbate, less those of the relaxed clean slab and the free adsorbate, so that a negative one means binding. It has no zero-point, thermal or spin–orbit term.", "method": "Plane-wave PAW DFT, with a dipole correction and Gaussian smearing of 0.01 eV, extrapolated to none. r²SCAN+rVV10 relaxed the slabs at a cutoff of 570 eV with the Γ point. rev-vdW-DF2, RPBE-D3, HSE06-D3 and ωB97M-V are self-consistent single points on those structures, at 510 eV (570 for ωB97M-V). D3 is the dftd3 library's, with zero damping for RPBE and Becke–Johnson damping for HSE06. The free adsorbate is in a box, at Γ, relaxed from a conformer that the learned potential OrbMol chose. The DFT code's cutoffs are the middle of a smooth edge, and its single points have its search for lower electronic states. The slab's runs have no spin, and that with the adsorbate was tested for a magnetic state.", "slab": "The slab was cut from the bulk crystal, with two sheets of tetrahedra. Its lowest layers are held at the bulk's places, and their cut bonds are capped with H. Its top was annealed with the learned potential PET-MAD-S 1.6, and r²SCAN+rVV10 then chose among several forms. Its cell has 64 O, 32 Si and 16 H, and one adsorbate on one side, which is 0.61 per nm².", "search": "The learned potential PET-MAD with D3 and another learned potential proposed poses from 240 starts and 48 further moves. DFT took a few steps in 10 trials, and went on to relax 4. The search was for the whole molecule, and didn't look for its reactions, whose products may lie much lower. Starts were put in contact, so a barrier may lie between the gas and a structure here.", "known_errors": "Against 14 measured energies of small molecules on hydroxylated silica, r²SCAN+rVV10 failed our check. It missed them by 0.51 eV on average (95% of their mean), mostly binding too strongly, and changes between like cases by 0.30 eV (326%). The other methods' errors in the energies were 83% in rev-vdW-DF2, 78% in RPBE-D3, 101% in HSE06-D3 and 93% in ωB97M-V. All but one of those cases set a powder against the best site of a small patch of glass, which has deep hollows and strained Si. They leave out additions across a Si–O bond, by a rule made after the first results. On quartz, the one crystal, r²SCAN+rVV10's error was 5%. None of those adsorbates had Si. In 76 adsorptions of molecules on silicon and, less often, its oxide and nitride, mostly weak ones, the mean differences from our values corrected to CCSD(T) were 8% (0.05 eV) for r²SCAN+rVV10, 10% for rev-vdW-DF2, 12% for ωB97M-V, 15% for RPBE-D3 and 17% for HSE06-D3. In 70 random cases, two searches that were at least as thorough as this one differed by over 0.05 eV in five (by up to 1.2 eV, or about 50%), and in a sixth only one of them found a minimum with the molecule whole. So a lower structure is missed in a few per cent or more. In 25 cases, 1.3 to 2 times the area moved the energy by 0.02 eV on average (1%), and 0.19 at most. In 27 cases on nine crystalline faces, a slab half as thick again moved it by 0.01 eV on average (1%) and 0.08 at most, but on rutile TiO₂(110) the thickness moved it by up to 0.3 eV (12%).", "adsorption_energy_eV": {"r²SCAN+rVV10": -0.86, "rev-vdW-DF2": -0.77, "RPBE-D3": -0.8, "HSE06-D3": -0.94, "ωB97M-V": -0.9}, "agreement": "The 5 functionals agree on the sign. They span 0.17 eV, or 20% of r²SCAN+rVV10's value.", "log10_of_the_desorption_rate_per_s": {"about": "Only an estimate, which takes the binding energy for the barrier. Its prefactor of 1e16 per second is assumed, and could be off by two or three powers of ten. Each 0.1 eV of error in the energy is about another, and r²SCAN+rVV10 mostly binds too strongly, so the true rate is probably higher, and may lie outside the range. A reaction may come first.", "150 °C": {"r²SCAN+rVV10": 6, "range_over_the_functionals": [5, 7]}, "300 °C": {"r²SCAN+rVV10": 8, "range_over_the_functionals": [8, 9]}}, "in_r²SCAN+rVV10": {"geometry": {"about": "A bond here is a distance within 0.4 Å of the sum of two covalent radii, or 0.3 Å with H.", "binding": "No atom of it is within bonding distance of the surface. It accepts 1 hydrogen bond.", "hydrogen_bonds_ang": [{"surface O–H···O": 1.75}], "height_of_its_lowest_C_over_the_outermost_O_ang": 1.16, "its_most_changed_bonds_free_and_adsorbed_ang": {"Si–O": [[1.641, 1.672], [1.641, 1.666]], "Si–C": [[1.868, 1.857], [1.868, 1.864], [1.861, 1.859], [1.861, 1.859]]}, "largest_move_in_the_slab_but_for_H_ang": {"O": 0.24}, "shortest_distance_to_its_periodic_images_ang": 5.95}, "parts_of_the_energy_eV": {"straining_the_slab": 0.12, "straining_the_adsorbate": 0.04, "between_its_periodic_images_without_the_slab": 0.0, "joining_the_two_in_those_shapes": -1.02}, "rVV10's_term_within_the_whole_eV": -0.46, "bader_charges_e": {"net_on_the_adsorbate's_atoms": 0.05, "at_its_closest_bonds_before_and_after": {"surface H (which had bonds to 1 O)": [0.62, 0.65], "adsorbate O (which had bonds to 2 Si)": [-1.7, -1.68]}}, "dipole_of_the_free_adsorbate_debye": 0.48, "shift_of_the_vacuum_level_on_adsorption_eV": -0.35, "structure": {"about": "In Å, from the slab's nearest atom, with z along the outward normal.", "cell_ang": [[12.857, 0.0, 0.0], [-2.052, 12.692, 0.0], [0.0, 0.0, 32.0]], "adsorbate": ["C 2.85 -0.08 3.32", "Si 2.15 -0.42 1.63", "C 1.31 -2.08 1.59", "C 3.46 -0.30 0.32", "O 0.96 0.70 1.28", "Si 0.82 2.35 1.50", "C 0.40 2.68 3.28", "C -0.57 2.94 0.40", "C 2.43 3.18 1.05", "H 2.08 -0.12 4.09", "H 3.61 -0.84 3.56", "H 3.35 0.89 3.37", "H 0.61 -2.19 2.43", "H 2.04 -2.89 1.65", "H 0.74 -2.20 0.67", "H 3.99 0.65 0.36", "H 4.20 -1.10 0.43", "H 3.02 -0.39 -0.68", "H 1.21 2.38 3.95", "H -0.50 2.14 3.58", "H 0.22 3.74 3.45", "H -0.35 2.82 -0.66", "H -0.76 4.00 0.57", "H -1.50 2.40 0.62", "H 2.34 4.26 1.20", "H 3.25 2.83 1.67", "H 2.70 3.01 0.01"], "nearest_atoms_of_the_slab": ["H 0.00 0.00 0.00", "H 0.72 -3.90 -0.75", "H 2.54 5.59 -0.87", "O -0.44 -0.42 -0.78", "O 1.12 1.23 -2.18", "O 2.27 -2.12 -2.62", "O -0.16 -4.09 -1.10", "O 5.42 2.43 -1.19", "O -0.10 4.50 -2.91", "O 2.29 3.56 -2.76", "H -3.91 1.70 -0.74", "O 4.86 -2.04 -2.19", "O 1.64 5.64 -1.22", "O -1.48 1.06 -2.65", "O 3.63 1.37 -2.88", "O 3.27 -3.75 -0.86", "Si -0.15 0.23 -2.23", "Si 3.57 -3.01 -2.27", "O -2.62 4.31 -2.20", "O -4.25 2.59 -0.87", "H 6.32 2.41 -0.86", "H 5.20 4.89 -0.71", "Si 2.17 1.99 -3.14", "H 3.50 -4.69 -0.80", "Si 5.19 1.73 -2.64", "Si 1.43 4.92 -2.67", "O 4.85 5.78 -0.86", "Si -1.58 5.11 -3.14"]}}, "orbital_levels_from_the_vacuum_eV": {"about": "A thin slab's edges differ from a thick crystal's, and may be those of either face. An empty level within 1.2 eV of the vacuum is left out.", "r²SCAN+rVV10": {"clean_slab_over_the_whole_zone": {"highest_filled": -8.31, "lowest_empty": -1.59}, "free_adsorbate": {"highest_filled": -6.68}, "with_the_adsorbate_on_the_mesh": {"highest_filled": -6.88, "lowest_empty": -1.24, "shares_of_those_on_the_adsorbate": [0.98, 0.11]}}, "HSE06": {"clean_slab_over_the_whole_zone": {"highest_filled": -9.17, "lowest_empty": -1.4}, "free_adsorbate": {"highest_filled": -7.37}, "with_the_adsorbate_on_the_mesh": {"highest_filled": -7.54, "shares_of_those_on_the_adsorbate": [0.98]}}}, "runs_below": "They are those on the slab with its adsorbate, and any that ran out of memory. The references' had like inputs, and are left out with their warnings. The first steps were stopped after six on purpose, which the DFT code can call a failure.", "run_times": ["run in the DFT code that needed more memory, 3 runs: 44 to 230 s each on 8 vCPUs (AMD EPYC).", "relaxations with a learned potential, and not DFT (139 atoms): 56 s on one shared H100.", "search for poses with the learned potential PET-MAD-S 1.6.0 and D3 (139 atoms): 2,866 s on 16 vCPUs (AMD EPYC).", "r²SCAN+rVV10 first steps from several poses in the DFT code, 3 runs (139 atoms): 193 to 530 s each on 8 vCPUs (AMD EPYC).", "r²SCAN+rVV10 relaxation, 4 runs (139 atoms): 55 to 389 s each on 8 vCPUs (AMD EPYC, Intel Xeon).", "r²SCAN+rVV10 single point, 2 runs (139 atoms): 73 to 130 s each on 16 vCPUs (AMD EPYC).", "rev-vdW-DF2 and RPBE single points (139 atoms): 65 s on 8 vCPUs (AMD EPYC).", "HSE06 single point (139 atoms): 12 s on one H200.", "ωB97M-V single point (139 atoms): 19 s on one H200."]}